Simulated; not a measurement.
{"formula": "Na6Si2Se7", "space_group": "C2/c", "property": "Bader charges", "method": {"name": "r²SCAN+rVV10, with Bader's analysis of the density", "program": "our DFT code", "known_error": "In our tests on over 100 crystals, our DFT code's and VASP's mean charges of an element differed by 0.01 e in the median, and by about 0.3 e at most, in perchlorates, where our DFT code's match a calculation with all the electrons."}, "notes": ["Sites are numbered by element in the order of the structure's list, and are given only where an element's atoms differ by 0.05 e or more.", "A Bader charge is not an oxidation state: in a salt it's usually smaller, and in an alloy it also counts how the atoms share the space.", "Our own script averages the atoms' charges, and gives any maximum of the density on a bond between two like atoms of a non-metal or metalloid to those atoms.", "The remaining notes are on the crystal's structure and ground state.", "The gap in r²SCAN+rVV10 is typically 20 to 30% too narrow, by our tests."], "values": {"mean_charges_e": {"Na": 0.86, "Si": 2.24, "Se": -1.37}, "charges_of_unlike_sites_e": {"Se1": -1.26, "Se2": -1.39, "Se3": -1.4, "Se4": -1.39}, "mean_basin_volumes_Å3": {"Na": 10.4, "Si": 8.4, "Se": 42.6}}, "structure": {"cell": {"a": 9.308, "b": 10.751, "c": 15.602, "beta": 104.85}, "sites": [["Na", "4a", 0, 0, 0], ["Na", "4e", 0, 0.0817, 0.25], ["Na", "8f", 0.1218, 0.3548, 0.5755], ["Na", "8f", 0.2271, 0.22, 0.86], ["Si", "8f", 0.1565, 0.42, 0.3613], ["Se", "4e", 0, 0.5375, 0.25], ["Se", "8f", 0.0519, 0.2444, 0.3953], ["Se", "8f", 0.1313, 0.1234, 0.6785], ["Se", "8f", 0.1945, 0.4348, 0.9709]], "relaxed_in": "r²SCAN+rVV10", "starting_structure": "a measured one from the Crystallography Open Database"}, "ground_state": {"method": "r²SCAN+rVV10", "program": "our DFT code", "energy_above_hull_meV_per_atom": 1, "magnetic_order": "none"}, "run_times": {"this_property": ["Our DFT code, r²SCAN+rVV10 single point with Bader charges (30 atoms, 60 k-points): 33 s on 16 vCPUs (AMD EPYC)."]}}